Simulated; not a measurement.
{"title": "On SrF₂(111), one Sr atom takes 1 H in exchange for the surface's halide", "sort": "ligand exchange", "process": "A model of a step in thermal atomic layer etching. Materials and reagents are varied systematically, so this pair needn't be a known or workable etch.", "surface": "SrF₂(111). The reacting atom is one of the top Sr atoms, chosen for its low coordination. It starts with 7 F as neighbours, of which no F is terminal.", "notation": "Each energy is that of its equation's right side less the left, so it's negative where energy is released. What isn't in square brackets is a gas.", "series": [{"series": "On fluorides and fluorinated surfaces, a metal atom takes 1 H in exchange for the surface's halide", "what_changes": "the surface", "here": "SrF₂(111)"}, {"series": "On the (111) face of a fluorite difluoride, a metal atom takes 1 H in exchange for the surface's halide", "what_changes": "the compound", "here": "SrF₂"}, {"series": "On SrF₂(111), one Sr atom takes 1 of an anionic ligand in exchange for the surface's halide", "what_changes": "the ligand", "here": "H"}, {"series": "On SrF₂(111), one Sr atom takes one H after another", "what_changes": "their number", "here": 1}], "method": {"slab": "The slab was cut from the crystal, at r²SCAN+rVV10's lattice, as a stoichiometric and nonpolar one whose ending the learned potential PET-MAD chose. Both its sides were relaxed in r²SCAN+rVV10 before its lowest atoms were held. For this record DFT relaxed all but the 18 held atoms of the slab's 81 (Sr₂₇F₅₄), in a periodic cell of 12.23 by 12.23 Å at 60° (1.29 nm²) that is 27.5 Å high.", "dft": "Plane-wave PAW DFT in our DFT code, with a cutoff of 570 eV (around which the plane waves fade out), the Γ point alone, Gaussian smearing of 0.02 eV and a dipole correction. Each gas is one molecule in a box, at the same cutoff. Structures were converged on r²SCAN+rVV10's own forces, to 0.03 eV/Å unless a doubt says otherwise, by our optimiser, in which a learned potential only chooses the next point. Each energy is then a single point with a search for lower electronic states, magnetic ones included. The values in HSE06-D3(BJ), rev-vdW-DF2, RPBE and ωB97M-V are such single points on r²SCAN+rVV10's structures, and not those methods' own minima or saddles. RPBE has no dispersion term, so can put a state that dispersion binds, as it does a large adsorbed molecule, far too high.", "search": "Each changed surface was searched with the potential PET-MAD-S 1.6, learned from r²SCAN without spin, with D3(BJ) added, in 144 to 480 relaxations from random starts, short hot dynamics, ligands placed anew and hops of anions. Only forms in which every ligand is whole and bonded to the reacting atom, and no other metal atom has moved by over 1.6 Å, were counted. Those counts include a deeper search, from new starts and with more moves of anions, for the surface without its Sr atom and 2 F. The vacancy was also searched without the limit on moves, which gained 0.1 eV at most. Molecules' shapes and spins were searched with the learned potential OrbMol-v2. DFT relaxed the lowest one or few of each, and its own lowest is given. A lower form may exist.", "crystal": "The bulk crystal is SrF₂ in the space group Fm-3m, relaxed in r²SCAN+rVV10, with a 6×6×6 mesh of k-points."}, "known_errors": ["This sort missed our check against the temperatures at which chlorosilanes and TiCl₄ begin to etch fluoride powders, which tests only an order. Over 17 cases, the energy of an atom's whole removal from one flat face in r²SCAN+rVV10 put 28 of 38 like pairs (74%) in the measured order, where the mark was 75% and chance gives 50%. Those cases rest on seven slabs, and no other ligand or sort of surface was tested.", "A search with twice the effort and another seed led DFT to a form of one of the changed surfaces over 0.1 eV lower in 11 of 46 repeated cases (by up to 1.33 eV). Those repeats were made without any deeper search. On halides, slabs with 1.5 to 2.1 times the atoms changed 12 cases' energies by 0.076 eV on average (2.1% of their mean size), and by at most 0.22. VASP, on the same structures and where it found the same total moments, changed 26 cases' energies by 0.035 eV on average (1.3% of their mean size), and by at most 0.18. A finer k-mesh changed 24 cases' energies by 0.007 eV on average (0.2% of their mean size), and by at most 0.08.", "With two or more ligands on the atom, one search alone can miss a far lower form. ", "Molecules and crystals passed our check of the changes between like cases, against measured or tabulated enthalpies, which include the vibrations that these energies lack. r²SCAN+rVV10's mean errors, with their shares of the enthalpies' mean size, were 0.17 eV (5%) for 19 sublimations of halides, 0.10 eV (9%) for 13 gaseous dimers and adducts, 0.31 eV (33%) for 9 gas reactions that each exchange two to four F for Cl (half of it from InF₃ alone) and 0.33 eV (35%) for 4 reactions that form gaseous acetylacetonates. In the first two groups its values mostly lie above the enthalpies. On r²SCAN+rVV10's structures the four shares were 4, 8, 50 and 52% in HSE06-D3(BJ); 11, 10, 39 and 46% in rev-vdW-DF2; 43, 42, 41 and 53% in RPBE; 4, 5, 35 and 24% in ωB97M-V.", "Energies are electronic ones, extrapolated to no smearing, with no zero-point, thermal or entropy terms and no spin–orbit coupling. They hold for this slab and coverage, and the slab's size wasn't varied for this case.", "These are differences between minima. No barrier was calculated, nor any decomposition of the ligands, and each gas is the one written molecule, though some would condense or form larger ones."], "values": [{"quantity": "energy to take up the last ligand from its acid", "definition": "[the starting surface] + H₂ → [the surface with 1 H on its Sr atom and 1 F fewer] + HF", "eV": {"r²SCAN+rVV10": 2.52, "HSE06-D3(BJ)": 2.3, "rev-vdW-DF2": 2.44, "RPBE": 2.3, "ωB97M-V": 2.39}, "agreement": "The 4 methods with dispersion agree on the sign, and span 0.22 eV, or 9% of r²SCAN+rVV10's value. RPBE, without dispersion, has the same sign as r²SCAN+rVV10."}, {"quantity": "energy for the atom to leave with its ligands", "definition": "[the surface with 1 H on its Sr atom and 1 F fewer] → [the surface without its Sr atom and 2 F] + SrHF", "eV": {"r²SCAN+rVV10": 6.55, "HSE06-D3(BJ)": 6.45, "rev-vdW-DF2": 5.99, "RPBE": 4.89, "ωB97M-V": 6.61}, "agreement": "The 4 methods with dispersion agree on the sign, and span 0.62 eV, or 9% of r²SCAN+rVV10's value. RPBE, without dispersion, has the same sign as r²SCAN+rVV10."}, {"quantity": "energy for the atom to leave as its plain halide", "definition": "[the starting surface] → [the surface without its Sr atom and 2 F] + SrF₂", "eV": {"r²SCAN+rVV10": 6.8, "HSE06-D3(BJ)": 6.65, "rev-vdW-DF2": 6.22, "RPBE": 5.05, "ωB97M-V": 6.88}, "agreement": "The 4 methods with dispersion agree on the sign, and span 0.66 eV, or 10% of r²SCAN+rVV10's value. RPBE, without dispersion, has the same sign as r²SCAN+rVV10."}, {"quantity": "energy of the whole removal from this site", "definition": "[the starting surface] + H₂ → [the surface without its Sr atom and 2 F] + SrHF + HF", "eV": {"r²SCAN+rVV10": 9.07, "HSE06-D3(BJ)": 8.75, "rev-vdW-DF2": 8.43, "RPBE": 7.19, "ωB97M-V": 9.0}, "agreement": "The 4 methods with dispersion agree on the sign, and span 0.64 eV, or 7% of r²SCAN+rVV10's value. RPBE, without dispersion, has the same sign as r²SCAN+rVV10."}, {"quantity": "energy of the whole removal from the bulk crystal", "definition": "[one Sr atom's share of the bulk crystal] + H₂ → SrHF + HF", "eV": {"r²SCAN+rVV10": 6.91, "HSE06-D3(BJ)": 6.68, "rev-vdW-DF2": 6.41, "RPBE": 5.43, "ωB97M-V": 6.76}, "agreement": "The 4 methods with dispersion agree on the sign, and span 0.50 eV, or 7% of r²SCAN+rVV10's value. RPBE, without dispersion, has the same sign as r²SCAN+rVV10."}, {"quantity": "energy to take up the last ligand from another reagent", "definition": "[the starting surface] + SiH₄ → [the surface with 1 H on its Sr atom and 1 F fewer] + SiH₃F", "eV": {"r²SCAN+rVV10": 1.36, "HSE06-D3(BJ)": 1.3, "rev-vdW-DF2": 1.34, "RPBE": 1.33, "ωB97M-V": 1.29}, "agreement": "The 4 methods with dispersion agree on the sign, and span 0.07 eV, or 5% of r²SCAN+rVV10's value. RPBE, without dispersion, has the same sign as r²SCAN+rVV10."}, {"quantity": "energy of the whole removal from this site by that reagent", "definition": "[the starting surface] + SiH₄ → [the surface without its Sr atom and 2 F] + SrHF + SiH₃F", "eV": {"r²SCAN+rVV10": 7.91, "HSE06-D3(BJ)": 7.75, "rev-vdW-DF2": 7.33, "RPBE": 6.22, "ωB97M-V": 7.9}, "agreement": "The 4 methods with dispersion agree on the sign, and span 0.58 eV, or 7% of r²SCAN+rVV10's value. RPBE, without dispersion, has the same sign as r²SCAN+rVV10."}], "states": {"about": "All of these are r²SCAN+rVV10's, unless a key names another method. An atom's number is its place in the cell, and a bonded neighbour is any atom within about 1.3 times the sum of the covalent radii. A slab's gap and edges are those of the whole thin slab at its k-points, surface states and underside included, so they aren't the material's own. Where a molecule has no bound empty level, its LUMO is a state of its box. The dipole is the whole cell's, and is positive where its positive end is on top. Numbers differ from state to state. Positions are those of the reacting atom, its ligands and their bonded neighbours, or of the atoms around a vacancy, with the vacuum along +z.", "each": [{"state": "the starting surface", "formula": "Sr₂₇F₅₄", "bonded_neighbours_Å": {"Sr21": "F45 2.47, F70 2.49, F71 2.49, F65 2.49, F43 2.50, F63 2.50, F44 2.50"}, "bonds_that_tie_it_to_the_surface_Å": {"Sr21": [2.47, 2.49, 2.49, 2.49, 2.5, 2.5, 2.5]}, "bader_charges_e": {"Sr21": 1.72}, "gap_eV": {"r²SCAN+rVV10": 7.2, "HSE06-D3(BJ)": 8.32}, "band_edges_from_the_vacuum_eV": {"r²SCAN+rVV10": {"highest_filled": -8.15, "lowest_empty": -0.95}, "HSE06-D3(BJ)": {"highest_filled": -9.22, "lowest_empty": -0.9}}, "dipole_e_Å": 0.0, "positions_Å": "Sr21 10.19 3.53 13.45; F43 10.19 1.17 12.61; F44 12.23 4.70 12.61; F45 10.19 3.53 10.98; F63 8.15 4.70 12.61; F65 12.23 2.35 14.26; F70 10.19 5.88 14.25; F71 8.15 2.35 14.26"}, {"state": "the surface with 1 H on its Sr atom and 1 F fewer", "formula": "Sr₂₇HF₅₃", "other_starts_relaxed_by_dft_lie_higher_by_eV": [0.12], "bonded_neighbours_Å": {"Sr21": "F45 2.47, F65 2.48, F70 2.48, F43 2.49, F44 2.50, F63 2.50, H81 2.56"}, "bonds_that_tie_it_to_the_surface_Å": {"Sr21": [2.47, 2.48, 2.48, 2.49, 2.5, 2.5]}, "ligands'_bonds_to_metal_atoms_Å": ["H: H81–Sr20 2.56, H81–Sr21 2.56, H81–Sr22 2.56"], "rise_from_its_starting_place_Å": 0.0, "bader_charges_e": {"Sr21": 1.7, "H81": -0.77}, "gap_eV": {"r²SCAN+rVV10": 4.49, "HSE06-D3(BJ)": 5.03}, "band_edges_from_the_vacuum_eV": {"r²SCAN+rVV10": {"highest_filled": -5.49, "lowest_empty": -1.0}, "HSE06-D3(BJ)": {"highest_filled": -5.99, "lowest_empty": -0.96}}, "dipole_e_Å": -0.08, "positions_Å": "Sr20 8.13 7.07 13.45; Sr21 10.19 3.50 13.45; Sr22 12.25 7.07 13.45; F43 10.19 1.16 12.60; F44 12.21 4.71 12.62; F45 10.19 3.52 10.98; F63 8.17 4.72 12.62; F65 12.23 2.34 14.25; F70 8.15 2.34 14.25; H81 10.19 5.88 14.40"}, {"state": "H₂", "formula": "H₂", "bonded_neighbours_Å": {"H1": "H2 0.74"}, "bader_charges_e": {"H1": 0.0, "H2": 0.0}}, {"state": "HF", "formula": "HF", "bonded_neighbours_Å": {"H1": "F2 0.92"}, "bader_charges_e": {"H1": 0.72, "F2": -0.72}}, {"state": "the surface without its Sr atom and 2 F", "formula": "Sr₂₆F₅₂", "other_starts_relaxed_by_dft_lie_higher_by_eV": [0.28, 0.48], "bonded_neighbours_Å": {"F62": "Sr20 2.35, Sr19 2.44, Sr18 2.46", "F42": "Sr26 2.36, Sr23 2.44, Sr8 2.46", "F43": "Sr21 2.41, Sr24 2.41, Sr9 2.51", "F44": "Sr9 2.38, Sr18 2.38, Sr8 2.38", "F68": "Sr19 2.34, Sr23 2.34", "Sr20": "F62 2.35, F50 2.39, F51 2.41, F69 2.43, F52 2.46, F65 2.49", "Sr26": "F42 2.36, F50 2.38, F53 2.41, F63 2.43, F56 2.46, F65 2.48", "Sr24": "F58 2.36, F61 2.40, F43 2.41, F67 2.44, F56 2.46, F64 2.47"}, "gap_eV": {"r²SCAN+rVV10": 5.98, "HSE06-D3(BJ)": 7.01}, "dipole_e_Å": 0.24, "positions_Å": "Sr20 8.00 7.05 13.36; Sr24 8.29 14.25 13.37; Sr26 6.03 10.44 13.36; F42 4.12 11.61 12.62; F43 6.28 15.40 12.67; F44 10.20 3.54 10.73; F62 8.04 4.81 12.62; F68 7.66 2.07 14.63"}, {"state": "SrHF", "formula": "SrHF", "bonded_neighbours_Å": {"Sr1": "F3 2.09, H2 2.17"}, "bader_charges_e": {"Sr1": 1.59, "H2": -0.76, "F3": -0.83}, "homo_lumo_gap_eV": {"r²SCAN+rVV10": 3.17, "HSE06-D3(BJ)": 3.36}, "positions_Å": "Sr1 8.54 7.43 8.45; H2 7.18 6.75 6.90; F3 8.86 9.44 8.95"}, {"state": "SrF₂", "formula": "SrF₂", "bonded_neighbours_Å": {"Sr1": "F3 2.11, F2 2.11"}, "bader_charges_e": {"Sr1": 1.68, "F3": -0.84}}, {"state": "SiH₄", "formula": "SiH₄", "bonded_neighbours_Å": {"Si1": "H2 1.48, H4 1.48, H3 1.48, H5 1.48"}, "bader_charges_e": {"Si1": 2.77, "H5": -0.69}}, {"state": "SiH₃F", "formula": "SiH₃F", "bonded_neighbours_Å": {"Si1": "H3 1.48, H2 1.48, H4 1.48, F5 1.60"}, "bader_charges_e": {"Si1": 2.96, "H4": -0.7, "F5": -0.87}}]}, "run_times": ["r²SCAN+rVV10 relaxation in our DFT code, with the learned potential PET-MAD choosing the steps, 9 runs (78 to 81 atoms): 25 to 108 s each on 16 vCPUs (AMD EPYC, Intel Xeon).", "r²SCAN+rVV10 single point in our DFT code, with a search for lower electronic states, 9 runs (78 to 81 atoms): 33 to 182 s each on 16 vCPUs (AMD EPYC, Intel Xeon).", "search for low forms with the learned potential PET-MAD and D3(BJ), 5 runs (78 to 81 atoms): 867 to 2,594 s each on 16 vCPUs (AMD EPYC, Intel Xeon).", "search for low forms with the learned potential PET-MAD and D3(BJ) (81 atoms): 1,567 s on 32 vCPUs (AMD EPYC).", "rev-vdW-DF2 single point in our DFT code, with a search for lower electronic states, 4 runs (78 to 81 atoms): 29 to 59 s each on 16 vCPUs (AMD EPYC, AMD EPYC 9755).", "RPBE single point in our DFT code, with a search for lower electronic states, 4 runs (78 to 81 atoms): 20 to 44 s each on 16 vCPUs (AMD EPYC, Intel Xeon).", "HSE06-D3(BJ) single point in our DFT code, with a search for lower electronic states, 3 runs (78 to 81 atoms): 13 to 14 s each on one H200.", "ωB97M-V single point in our DFT code, with a search for lower electronic states, 2 runs (78 to 81 atoms): 20 to 23 s each on one H200.", "HSE06-D3(BJ) single point in our DFT code, with a search for lower electronic states (81 atoms): 12 s on one H100.", "ωB97M-V single point in our DFT code, with a search for lower electronic states, 2 runs (78 to 81 atoms): 22 to 29 s each on one H100.", "search for a molecule's low forms with the learned potential OrbMol-v2, 6 runs (2 to 5 atoms): 8 to 16 s each on 8 vCPUs (AMD EPYC, Intel Xeon).", "r²SCAN+rVV10 relaxation of a molecule in our DFT code, with the learned potential OrbMol-v2 choosing the steps, 6 runs (2 to 5 atoms): 10 to 75 s each on 16 vCPUs (AMD EPYC, Intel Xeon).", "r²SCAN+rVV10 single point of a molecule in our DFT code, with a search for lower electronic states, 6 runs (2 to 5 atoms): 29 to 86 s each on 8 vCPUs (AMD EPYC, AMD EPYC 9755).", "rev-vdW-DF2 single point of a molecule in our DFT code, with a search for lower electronic states, 6 runs (2 to 5 atoms): 16 to 39 s each on 8 vCPUs (AMD EPYC, AMD EPYC 9755).", "RPBE single point of a molecule in our DFT code, with a search for lower electronic states, 6 runs (2 to 5 atoms): 8 to 17 s each on 8 vCPUs (AMD EPYC, AMD EPYC 9755).", "HSE06-D3(BJ) single point of a molecule in our DFT code, with a search for lower electronic states, 6 runs (2 to 5 atoms): 19 to 53 s each on 8 vCPUs (AMD EPYC, AMD EPYC 9755).", "ωB97M-V single point of a molecule in our DFT code, with a search for lower electronic states, 6 runs (2 to 5 atoms): 66 to 215 s each on 8 vCPUs (AMD EPYC, AMD EPYC 9755).", "r²SCAN+rVV10 single point of the bulk crystal in our DFT code, with a search for lower electronic states (3 atoms): 4 s on 16 vCPUs (AMD EPYC).", "rev-vdW-DF2 single point of the bulk crystal in our DFT code, with a search for lower electronic states (3 atoms): 4 s on 16 vCPUs (AMD EPYC).", "RPBE single point of the bulk crystal in our DFT code, with a search for lower electronic states (3 atoms): 3 s on 16 vCPUs (AMD EPYC).", "HSE06-D3(BJ) single point of the bulk crystal in our DFT code, with a search for lower electronic states (3 atoms): 30 s on 16 vCPUs (AMD EPYC).", "ωB97M-V single point of the bulk crystal in our DFT code, with a search for lower electronic states (3 atoms): 18 s on one H200."]}